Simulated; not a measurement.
{"formula": "LiMnO4", "space_group": "Cmcm", "property": "electric field gradients and quadrupole couplings", "method": {"name": "r²SCAN", "program": "dft", "known_error": "In our tests on 74 crystals, 83 quadrupole couplings of various elements lay typically 10% from the measured ones, and within 25% four times in five, though small ones can be far off."}, "notes": ["The gradients are for atoms at rest. Vzz is the tensor's principal value of largest size. A coupling is the size of eQVzz/h, for the isotope's tabulated quadrupole moment Q (Stone, IAEA, INDC(NDS)-0833, 2021). A site's number counts its element's sites in the structure's order.", "The remaining notes are on the crystal's structure and ground state.", "The gap in r²SCAN is typically 20 to 30% too narrow, by our tests."], "caution": "Some of these results are doubtful; see the notes after them.", "values": {"sites": {"Li": {"Vzz_1e21_V_per_m2": -0.023, "asymmetry": 0.6, "isotope": "7Li", "quadrupole_coupling_size_MHz": 0.022, "highest_NQR_line_MHz": 0.012}, "Mn": {"Vzz_1e21_V_per_m2": -0.83, "asymmetry": 0.86, "Vzz_axis": "along a", "isotope": "55Mn", "quadrupole_coupling_size_MHz": 6.6, "highest_NQR_line_MHz": 1.79}, "O1": {"Vzz_1e21_V_per_m2": 4.18, "asymmetry": 0.42, "isotope": "17O", "quadrupole_coupling_size_MHz": 2.59, "highest_NQR_line_MHz": 0.752}, "O2": {"Vzz_1e21_V_per_m2": 5.97, "asymmetry": 0.2, "isotope": "17O", "quadrupole_coupling_size_MHz": 3.7, "highest_NQR_line_MHz": 1.1}}}, "structure": {"cell": {"a": 5.464, "b": 8.282, "c": 6.301}, "sites": [["Li", "4a", 0, 0, 0], ["Mn", "4c", 0, 0.3581, 0.25], ["O", "8f", 0, 0.2484, 0.0447], ["O", "8g", 0.2409, 0.4702, 0.25]], "relaxed_in": "r²SCAN", "starting_structure": "a measured one from the Crystallography Open Database"}, "ground_state": {"method": "r²SCAN", "program": "dft", "energy_above_hull_meV_per_atom": 146, "magnetic_order": "none"}, "notes_on_the_results": {"notes": ["By Löwdin's projections, Mn's d orbitals hold 5.14 electrons, and dxy + dx²−y² − (dxz + dyz)/2 − dz² is −0.02, with z along the axis of Vzz. These counts move charge from anions to cations, so they compare only between sites with like neighbours, and to about 0.03 electron. A positive imbalance makes Vzz more positive, but uneven p orbitals, which aren't counted, often outweigh it.", "Where the asymmetry is near 1, Vzz's sign and axis say little."]}, "run_times": {"this_property": ["r²SCAN single point with electric field gradients (12 atoms, 288 k-points): 12 s on 4 vCPUs (AMD EPYC).", "r²SCAN single point (12 atoms, 288 k-points): 16 s on 4 vCPUs (AMD EPYC).", "Together these used 1.9 vCPU-minutes."]}}